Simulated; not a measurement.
{"material": "A stack of WSe₂, MoSe₂ and WSe₂, from the bottom, stacked as AbA CaC AcA", "series": ["A stack of WSe₂, MoSe₂ and WSe₂, from the bottom: the stacking changes"], "method": "Plane-wave PAW DFT in VASP, with static nuclei and a dipole correction, for a free-standing stack. It's relaxed in r²SCAN+rVV10 at 380 eV and 12×12 k-points, and again in each of rev-vdW-DF2, optB86b-vdW and LDA, on that method's own lattice. The layers are strained to one lattice, at which their tensions cancel, so there is no moiré. HSE06-D3(BJ) gives single points on the r²SCAN+rVV10 structures, at 350 eV and 9×9 k-points. Levels are generalised Kohn–Sham ones, on the mesh and the lines of symmetry, or for HSE06 on its mesh and at the main method's edges and valleys. Spin–orbit coupling is left out unless it's named, and starts with spin were tried in r²SCAN+rVV10. Each layer's type of structure is assumed, and it may never have been made in that form. The stacking is chosen, and keeps its threefold symmetry. It needn't be the lowest. The FFT grids are set by hand, so that compared runs share them, and VASP warns wherever one is under its accurate size.", "definitions": "A stacking's letters are its planes' sites from the bottom, with capitals for the anions and a space between layers. Two layers are parallel if the sites run the same way from the first plane of each to its second. The binding energy is against the layers alone on the same lattice, per area of one interface, and a spacing is between the facing planes of atoms. The potential's step is the electrostatic potential in the vacuum above less that below, and so is positive where the dipole points up. An electron's vacuum level is that much higher below than above. The polarisation is the dipole per area, which is ε₀ times the step. The moved electrons are those that cross the middle of a gap as the layers are put together.", "known_errors": ["Against measurements, r²SCAN+rVV10's mean absolute error, as a share of their mean, is 16% for the steps of BN's and four dichalcogenides' parallel stacks of 2 to 6 layers (chiefly Wang et al., arXiv:2108.07659, and Cao et al., arXiv:2407.20303; 14 values, mostly too low; 18% in changes between like cases, with 13 of 16 the right way; mark met); 0.3% for hexagonal layers' lattice constants, against their bulk crystals' (11 values, mostly too high; 2.2% in changes between like cases, with 53 of 53 the right way; mark met); 1.6% for the distances between layers' middles, against their bulk crystals' (13 values, mostly too high; 3.4% in changes between like cases, with 67 of 67 the right way; mark met). The marks are our own, and were set beforehand.", "r²SCAN+rVV10's steps are 10% off measured ones in bilayers and 20% in thicker stacks, for BN and dichalcogenides. It puts MoS₂'s above those of WS₂, MoSe₂ and WSe₂, where the one study of all four puts it lowest.", "The LDA has no long-range dispersion. Its binding energies in an early sample of bilayers differ from r²SCAN+rVV10's by 34% (144 cases, mostly below, and 50% at worst).", "Band edges and gaps weren't checked against measurements. These methods' gaps, HSE06's included, are usually under a free layer's quasiparticle gap."], "layers": [{"layer": "WSe₂", "structure": "trigonal prismatic (H)", "r²SCAN+rVV10": {"own_lattice_constant_A": 3.303, "strain_percent": -0.01, "size_of_its_own_step_V": 0.0}}, {"layer": "MoSe₂", "structure": "trigonal prismatic (H)", "r²SCAN+rVV10": {"own_lattice_constant_A": 3.302, "strain_percent": 0.02, "size_of_its_own_step_V": 0.0}}], "each_layer_against_the_one_below": ["parallel", "antiparallel"], "lattice_constant_A": {"r²SCAN+rVV10": 3.303, "rev-vdW-DF2": 3.297, "optB86b-vdW": 3.295, "LDA": 3.25}, "binding_energy_meV_per_A2": {"r²SCAN+rVV10": 21.89, "LDA": 13.15}, "spacings_from_the_bottom_A": {"r²SCAN+rVV10": [3.271, 3.261], "rev-vdW-DF2": [3.172, 3.168], "optB86b-vdW": [3.186, 3.18], "LDA": [3.07, 3.058]}, "potential's_step_mV": {"r²SCAN+rVV10": 47.9, "rev-vdW-DF2": 53.1, "optB86b-vdW": 50.4, "LDA": 67.0, "HSE06-D3(BJ)": 45.5}, "methods_agree_on_its_sign": "yes", "polarisation_pC_per_m": {"r²SCAN+rVV10": 0.424, "rev-vdW-DF2": 0.47, "optB86b-vdW": 0.446, "LDA": 0.593, "HSE06-D3(BJ)": 0.403}, "electrons_moved_up_across_each_gap_1e12_per_cm2": {"r²SCAN+rVV10": [-0.47, -0.95]}, "gap_eV": {"r²SCAN+rVV10": 1.218, "rev-vdW-DF2": 1.067, "rev-vdW-DF2 with spin–orbit coupling": 0.905, "optB86b-vdW": 1.093, "LDA": 0.996, "HSE06": 1.597}, "valence_and_conduction_edges_against_the_vacuum_above_eV": {"r²SCAN+rVV10": [-5.187, -3.97], "rev-vdW-DF2": [-5.184, -4.116], "rev-vdW-DF2 with spin–orbit coupling": [-5.031, -4.127], "optB86b-vdW": [-5.15, -4.057], "LDA": [-5.148, -4.153], "HSE06": [-5.384, -3.786]}, "their_places": {"r²SCAN+rVV10": ["Γ, with 31%, 50% and 19% on the layers from the bottom", "K, with 0%, 100% and 0% on the layers from the bottom"], "rev-vdW-DF2 with spin–orbit coupling": ["K, with 99%, 1% and 0% on the layers from the bottom", "0.56 of the way from Γ to K, with 12%, 65% and 22% on the layers from the bottom"], "HSE06": ["Γ, with 31%, 49% and 20% on the layers from the bottom", "K, with 0%, 100% and 0% on the layers from the bottom"]}, "r²SCAN+rVV10_structure": {"cell_A": [[2.8604, -1.6514, 0.0], [2.8604, 1.6514, 0.0], [0.0, 0.0, 31.0]], "fractional_positions": {"Se": "0.0000 0.0000 0.2334; 0.0000 0.0000 0.3410; 0.6667 0.6667 0.4465; 0.6667 0.6667 0.5537; 0.0000 0.0000 0.6589; 0.0000 0.0000 0.7665", "W": "0.3333 0.3333 0.2872; 0.6667 0.6667 0.7127", "Mo": "0.0000 0.0000 0.5001"}}, "run_times": ["r²SCAN+rVV10 relaxation in VASP, 8 runs (3 atoms): 38 to 112 s each on 8 vCPUs (AMD EPYC).", "r²SCAN+rVV10 relaxation in VASP, 5 runs (3 to 9 atoms): 89 to 449 s each on 16 vCPUs (AMD EPYC, Intel Xeon).", "r²SCAN+rVV10 single point and bands in VASP (9 atoms): 180 s on 16 vCPUs (Intel Xeon).", "rev-vdW-DF2 relaxation in VASP, 11 runs (3 to 9 atoms): 27 to 310 s each on 8 vCPUs (AMD EPYC, Intel Xeon).", "rev-vdW-DF2 single point and bands in VASP (9 atoms): 115 s on 16 vCPUs (AMD EPYC).", "rev-vdW-DF2 single point and bands with spin–orbit coupling in VASP (9 atoms): 322 s on 32 vCPUs (AMD EPYC).", "optB86b-vdW relaxation in VASP, 11 runs (3 to 9 atoms): 34 to 279 s each on 8 vCPUs (AMD EPYC, Intel Xeon).", "optB86b-vdW single point and bands in VASP (9 atoms): 114 s on 16 vCPUs (AMD EPYC).", "LDA relaxation in VASP, 11 runs (3 to 9 atoms): 19 to 217 s each on 8 vCPUs (AMD EPYC).", "LDA single point and bands in VASP (9 atoms): 112 s on 16 vCPUs (AMD EPYC).", "r²SCAN+rVV10 single points with spin in VASP (9 atoms): 535 s on 16 vCPUs (AMD EPYC).", "r²SCAN+rVV10 single points of the layers, together and alone, in VASP (9 atoms): 383 s on 16 vCPUs (AMD EPYC).", "HSE06-D3(BJ) single point in VASP (9 atoms): 1,726 s on 32 vCPUs (AMD EPYC)."]}